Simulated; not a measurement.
{"formula": "TiTa3O6", "space_group": "R-3", "property": "Bader charges", "method": {"name": "r²SCAN+U (U = 1.4 eV on Ti), with Bader's analysis of the density", "program": "our DFT code", "known_error": "In our tests on over 100 crystals, our DFT code's and VASP's mean charges of an element differed by 0.01 e in the median, and by about 0.3 e at most, in perchlorates, where our DFT code's match a calculation with all the electrons."}, "notes": ["Sites are numbered by element in the order of the structure's list, and are given only where an element's atoms differ by 0.05 e or more.", "A Bader charge is not an oxidation state: in a salt it's usually smaller, and in an alloy it also counts how the atoms share the space.", "Our own script averages the atoms' charges, and gives any maximum of the density on a bond between two like atoms of a non-metal or metalloid to those atoms.", "The values leave out spin–orbit coupling.", "The remaining notes are on the crystal's structure and ground state.", "In our tests on oxides, the gap in r²SCAN with a U missed measured ones by 0.5 eV on average, and was about as often too wide as too narrow."], "values": {"mean_charges_e": {"Ti": 2.33, "Ta": 1.81, "O": -1.29}, "charges_of_unlike_sites_e": {"O1": -1.34, "O2": -1.25}, "mean_basin_volumes_Å3": {"Ti": 7.2, "Ta": 12.1, "O": 13.8}}, "structure": {"cell": {"a": 7.911, "c": 14.429}, "sites": [["Ti", "6c", 0, 0, 0.2255], ["Ta", "18f", 0.0223, 0.2162, 0.4226], ["O", "18f", 0.0271, 0.2079, 0.6737], ["O", "18f", 0.0752, 0.2376, 0.1657]], "relaxed_in": "r²SCAN+U (U = 1.4 eV on Ti)", "starting_structure": "a guess, made by putting other elements into another crystal's structure, and relaxing or resizing it with learned potentials"}, "ground_state": {"method": "r²SCAN+U", "program": "our DFT code", "energy_above_hull_meV_per_atom": 10, "magnetic_order": "none"}, "notes_on_the_results": {"notes": ["The basins leave out 3% of the cell, where the density is under 0.001 electrons per bohr³."]}, "run_times": {"this_property": ["Our DFT code, r²SCAN+U single point with Bader charges (20 atoms, 162 k-points): 13 s on 16 vCPUs (AMD EPYC)."]}}